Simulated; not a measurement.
{"material": "amorphous SiO₂/largely crystalline HfO₂ with an oxide layer of 50% La and 50% Th", "family": "dipole layers between amorphous silica and largely crystalline hafnia", "design": {"dopant": "Th", "codopant": "La", "share": 50}, "added_cations_1e14_per_cm2": {"La": 3.63, "Th": 3.63}, "method": "Learned potentials made this structure. NEP89 quenched the two films, and PET-MAD relaxed them, and then, with every mass set to 25 u, melted the middle of the stack at 5000 K, held it at 3200 K for 4.5 ps, cooled it to 1400 K in 9 ps and then to 100 K, and relaxed it. r²SCAN at 500 eV (PAW, Γ point, dipole correction) then relaxed it for up to 12 steps, towards 0.12 eV/Å. Atoms tagged 0 stayed where the potentials put them, and those tagged 2 moved as one body. The undoped stacks' and crystalline oxides' values were calculated beforehand in the DFT code, with the same PAW files. A threshold shift is the vacuum step of a blank, which is the same stack with a layer of HfO₂, less this stack's.", "check_against_measurements": "This method missed its check: for six elements, differences between mean shifts were 0.32 V off, where 0.25 was allowed and predicting no change gives 0.44. That supports a large change's direction, and not its size. The other quantities are unchecked. No measured shift was compared for Th.", "limits": "There is no silicon channel, gate metal or fixed charge, and the layer was put at the interface by hand. The potentials have no explicit long-range electrostatics. PET-MAD's energies favour large dipoles more than r²SCAN's do, so it probably exaggerates differences between layers. The slab's free faces can set its gap. The melt's height is fixed by an assumed volume for each oxide, which the added thickness mostly repeats.", "note": "This is one small glass. Its step scatters from glass to glass by 0.6 to 1.2 V, depending on the layer, so only the mean of many is a prediction. A state's shares are as the DFT code divides it among the atoms, and another division would give other shares.", "zero_of_the_shifts": "The blank only adds HfO₂ to HfO₂, which should shift nothing, yet its vacuum step lies 0.26 ± 0.05 V from that of the stack with no layer, for an unknown cause. So the zero of these shifts is unsure by about that much, and those from the blank were mostly more negative than the measured ones.", "threshold_shift_of_all_cells_V": {"mean": -0.472, "standard_error": 0.069, "cells": 128, "mean_from_the_stack_with_no_layer": -0.207}, "r2SCAN": {"vacuum_step_hafnia_less_silica_eV": -0.785, "slab_gap_eV": 3.922, "highest_filled_state_shares": {"Si": 0.0, "O": 0.95, "Hf": 0.05, "La": 0.0, "Th": 0.0}, "lowest_empty_state_shares": {"Si": 0.02, "O": 0.41, "Hf": 0.03, "La": 0.22, "Th": 0.32}, "threshold_shift_V": -0.067, "largest_force_left_eV_per_angstrom": 0.245, "dopants": {"La": {"effective_coordination_number": 5.9, "oxygen_bond_angstrom": 2.469, "share_of_its_oxygens_on_Si": 0.43, "share_of_its_oxygens_on_Hf": 0.7}, "Th": {"effective_coordination_number": 5.39, "oxygen_bond_angstrom": 2.315, "share_of_its_oxygens_on_Si": 0.57, "share_of_its_oxygens_on_Hf": 0.52}}, "Si_O_Si_bridges": 39, "oxygens_on_one_Si": 18, "O_O_bonds": 0}, "structure_from_the_learned_potentials": {"cell_angstrom": [10.5, 10.5, 30.0], "elements": "Si O Si O O O O O O Si O O O O Si Si O Si O Si O O O O Si O Si Si O O Si O O Si Si Si O O O Si O Si O O O Si Si Si Si O O O O O O O O O O O Si Si O O Si O O Si O O O O O O O Hf Hf O O Hf O O O Hf O O Hf O Hf O O Hf O Hf O O Hf Hf O O Hf O O Hf O O O O Hf Hf Hf O O O O O Hf O Hf O O O O O O O O Hf Hf O O O Hf Hf Hf O O O O O O Hf Hf O O La La O O Th Th La O Th O O O O O O O La Th O O O", "tags": "0001010000110101000111100111100111110110010100100001100100011101111000111121211111212121212121111122121121212222111221222221121112212212122212221111111111111111111111", "positions_angstrom": [[9.522, 5.212, 6.599], [1.116, 10.161, 7.81], [8.882, 2.516, 6.592], [9.464, 7.368, 10.564], [2.77, 6.05, 5.767], [6.813, 3.949, 12.714], [8.828, 3.955, 5.816], [6.67, 3.954, 9.165], [2.35, 8.626, 5.885], [1.227, 9.735, 6.22], [10.001, 5.625, 13.889], [7.361, 6.096, 14.685], [7.623, 1.512, 6.325], [4.189, 8.377, 10.157], [9.323, 7.994, 6.539], [3.368, 4.526, 9.371], [2.025, 3.406, 5.504], [4.542, 7.228, 9.05], [2.175, 1.933, 7.555], [2.772, 9.165, 10.33], [8.745, 1.39, 10.51], [0.638, 1.824, 9.574], [0.119, 2.737, 11.963], [5.944, 7.46, 8.231], [6.15, 8.318, 6.851], [7.653, 9.374, 10.677], [5.686, 2.375, 15.503], [10.417, 8.235, 9.534], [2.759, 0.14, 9.63], [8.635, 5.38, 7.967], [1.447, 2.0, 6.098], [8.59, 8.417, 12.904], [6.066, 2.037, 11.139], [3.348, 7.17, 14.464], [8.989, 6.11, 15.023], [9.969, 2.477, 10.521], [1.71, 0.561, 5.377], [4.224, 3.168, 9.68], [10.065, 9.777, 9.877], [3.375, 7.465, 6.335], [9.518, 6.581, 5.757], [6.682, 2.338, 12.652], [7.717, 8.217, 6.431], [4.44, 5.758, 9.687], [3.365, 7.484, 7.961], [2.111, 4.739, 6.481], [1.564, 9.052, 12.998], [8.258, 4.146, 8.942], [6.875, 0.624, 7.492], [3.033, 4.495, 7.776], [9.944, 7.774, 8.045], [2.64, 6.385, 15.64], [9.142, 7.639, 15.663], [5.924, 9.937, 6.944], [8.842, 2.826, 8.19], [1.517, 8.184, 9.886], [4.935, 7.755, 5.88], [0.576, 4.932, 6.979], [10.242, 9.147, 5.851], [0.568, 10.336, 13.122], [8.587, 10.421, 9.872], [5.752, 2.652, 9.647], [5.98, 1.523, 8.484], [0.04, 10.14, 15.728], [8.173, 7.99, 11.414], [9.256, 3.973, 10.246], [2.616, 8.681, 14.265], [1.67, 0.915, 8.707], [10.326, 1.927, 6.221], [8.086, 10.448, 8.337], [2.124, 4.737, 10.353], [6.941, 6.946, 11.51], [8.254, 0.906, 20.975], [0.312, 2.32, 15.251], [1.423, 4.629, 24.618], [4.285, 4.296, 17.867], [8.428, 6.074, 23.088], [4.925, 7.591, 14.702], [4.912, 1.073, 20.965], [9.836, 7.122, 19.846], [9.785, 2.594, 19.646], [2.113, 9.472, 17.221], [6.671, 2.238, 22.612], [10.129, 0.624, 20.168], [1.416, 2.185, 24.556], [3.479, 6.289, 13.078], [3.171, 3.481, 24.195], [1.131, 6.184, 20.901], [6.673, 3.488, 24.199], [1.45, 0.898, 20.949], [4.926, 9.88, 24.615], [3.137, 2.106, 20.446], [10.17, 7.481, 22.597], [3.545, 9.58, 18.491], [9.943, 9.142, 19.717], [7.019, 1.464, 18.593], [10.281, 9.22, 17.454], [3.073, 6.556, 20.38], [6.676, 10.208, 22.802], [8.428, 9.886, 24.613], [6.647, 0.213, 17.075], [3.176, 4.952, 22.803], [5.211, 3.794, 16.066], [6.799, 5.786, 20.021], [10.172, 10.207, 22.791], [7.287, 3.857, 19.868], [3.17, 2.231, 22.607], [0.324, 7.37, 18.077], [4.926, 0.822, 23.093], [10.176, 8.735, 24.181], [1.423, 0.819, 23.08], [10.164, 2.235, 22.601], [6.681, 9.8, 15.174], [1.875, 3.654, 20.49], [7.938, 7.139, 18.992], [8.424, 2.193, 24.564], [4.926, 6.07, 23.091], [9.149, 5.103, 16.33], [3.177, 8.733, 24.185], [6.686, 7.486, 22.606], [3.179, 7.479, 22.602], [3.178, 10.204, 22.794], [4.92, 4.632, 24.623], [4.628, 3.226, 19.485], [5.96, 5.586, 18.15], [1.425, 7.438, 24.55], [2.527, 3.456, 17.238], [1.19, 2.043, 13.562], [6.614, 2.036, 20.448], [8.435, 7.442, 24.563], [6.675, 4.959, 22.809], [3.118, 5.801, 18.555], [8.424, 0.826, 23.086], [1.425, 6.066, 23.084], [0.0, 4.124, 20.669], [4.918, 2.188, 24.568], [8.267, 9.576, 17.291], [4.931, 7.439, 24.561], [8.425, 4.636, 24.62], [10.174, 4.953, 22.799], [8.653, 5.825, 21.021], [6.681, 8.736, 24.191], [10.171, 3.482, 24.191], [1.426, 9.88, 24.606], [7.816, 1.294, 13.101], [6.884, 7.428, 16.777], [1.092, 5.445, 16.967], [3.093, 8.407, 19.933], [2.693, 1.046, 14.496], [1.813, 1.315, 16.653], [1.15, 5.374, 12.316], [4.565, 10.188, 14.16], [0.968, 7.636, 12.613], [5.869, 5.881, 13.046], [2.04, 3.808, 13.473], [7.216, 2.023, 16.008], [4.847, 1.109, 16.184], [10.114, 5.07, 18.986], [4.974, 6.068, 20.899], [3.134, 0.975, 18.751], [2.741, 9.533, 11.922], [8.482, 3.383, 17.769], [8.845, 10.066, 14.29], [5.501, 2.078, 13.868], [0.112, 0.64, 18.191], [5.375, 9.251, 17.724]]}, "structure_after_r2SCAN": {"cell_angstrom": [10.5, 10.5, 30.0], "elements": "Si O Si O O O O O O Si O O O O Si Si O Si O Si O O O O Si O Si Si O O Si O O Si Si Si O O O Si O Si O O O Si Si Si Si O O O O O O O O O O O Si Si O O Si O O Si O O O O O O O Hf Hf O O Hf O O O Hf O O Hf O Hf O O Hf O Hf O O Hf Hf O O Hf O O Hf O O O O Hf Hf Hf O O O O O Hf O Hf O O O O O O O O Hf Hf O O O Hf Hf Hf O O O O O O Hf Hf O O La La O O Th Th La O Th O O O O O O O La Th O O O", "tags": "0001010000110101000111100111100111110110010100100001100100011101111000111121211111212121212121111122121121212222111221222221121112212212122212221111111111111111111111", "positions_angstrom": [[9.522, 5.212, 6.599], [1.116, 10.161, 7.81], [8.882, 2.516, 6.592], [9.37, 7.403, 10.556], [2.77, 6.05, 5.767], [6.619, 3.903, 12.705], [8.828, 3.955, 5.816], [6.67, 3.954, 9.165], [2.35, 8.626, 5.885], [1.227, 9.735, 6.22], [10.014, 5.293, 14.01], [7.35, 5.961, 14.641], [7.623, 1.512, 6.325], [4.172, 8.388, 10.136], [9.323, 7.994, 6.539], [3.351, 4.52, 9.373], [2.025, 3.406, 5.504], [4.542, 7.228, 9.05], [2.175, 1.933, 7.555], [2.722, 9.123, 10.326], [8.735, 1.41, 10.473], [0.629, 1.838, 9.535], [0.152, 2.673, 11.93], [5.944, 7.46, 8.231], [6.15, 8.318, 6.851], [7.615, 9.435, 10.711], [5.646, 1.97, 15.452], [10.371, 8.227, 9.551], [2.713, 0.13, 9.683], [8.635, 5.38, 7.967], [1.447, 2.0, 6.098], [8.574, 8.49, 12.94], [6.023, 1.989, 11.093], [3.192, 6.928, 14.48], [8.915, 5.675, 15.106], [9.967, 2.471, 10.497], [1.71, 0.561, 5.377], [4.221, 3.171, 9.662], [10.05, 9.781, 9.878], [3.375, 7.465, 6.335], [9.518, 6.581, 5.757], [6.588, 2.297, 12.61], [7.717, 8.217, 6.431], [4.42, 5.761, 9.691], [3.365, 7.484, 7.961], [2.111, 4.739, 6.481], [1.455, 8.843, 12.976], [8.258, 4.146, 8.942], [6.875, 0.624, 7.492], [3.033, 4.495, 7.776], [9.944, 7.774, 8.045], [2.445, 6.097, 15.594], [9.282, 6.991, 16.028], [5.924, 9.937, 6.944], [8.842, 2.826, 8.19], [1.481, 8.157, 9.854], [4.935, 7.755, 5.88], [0.576, 4.932, 6.979], [10.242, 9.147, 5.851], [0.499, 10.157, 13.052], [8.574, 10.431, 9.874], [5.742, 2.651, 9.627], [5.98, 1.523, 8.484], [-0.16, 9.615, 15.684], [8.14, 8.055, 11.468], [9.261, 3.974, 10.245], [2.491, 8.444, 14.249], [1.67, 0.915, 8.707], [10.326, 1.927, 6.221], [8.086, 10.448, 8.337], [2.108, 4.672, 10.354], [6.886, 7.028, 11.533], [7.984, 0.229, 20.877], [0.05, 1.734, 15.048], [1.169, 3.915, 24.524], [4.039, 3.691, 17.841], [8.174, 5.36, 22.994], [4.778, 7.322, 14.731], [4.653, 0.388, 20.868], [9.656, 6.532, 19.866], [9.474, 1.986, 19.578], [1.876, 8.878, 17.124], [6.418, 1.524, 22.518], [9.862, 0.008, 20.049], [1.163, 1.471, 24.461], [3.349, 6.104, 13.056], [2.918, 2.767, 24.1], [0.923, 5.532, 20.836], [6.419, 2.774, 24.104], [1.197, 0.194, 20.844], [4.672, 9.165, 24.521], [2.87, 1.424, 20.357], [9.916, 6.767, 22.503], [3.344, 8.974, 18.34], [9.652, 8.538, 19.62], [6.753, 0.909, 18.471], [10.051, 8.519, 17.346], [2.842, 6.017, 20.304], [6.422, 9.494, 22.707], [8.175, 9.172, 24.518], [6.48, -0.333, 16.937], [2.922, 4.238, 22.709], [5.191, 3.342, 16.128], [6.556, 5.179, 20.047], [9.919, 9.493, 22.697], [6.97, 3.24, 19.904], [2.917, 1.517, 22.513], [0.324, 6.803, 18.233], [4.672, 0.108, 22.998], [9.922, 8.021, 24.087], [1.17, 0.105, 22.986], [9.911, 1.521, 22.507], [6.636, 9.59, 14.936], [1.589, 2.949, 20.391], [7.745, 6.527, 19.015], [8.171, 1.479, 24.47], [4.672, 5.356, 22.997], [8.842, 4.49, 16.239], [2.924, 8.019, 24.091], [6.432, 6.772, 22.512], [2.926, 6.765, 22.508], [2.924, 9.49, 22.7], [4.666, 3.917, 24.529], [4.339, 2.579, 19.416], [5.75, 5.015, 18.188], [1.172, 6.724, 24.456], [2.3, 2.912, 17.113], [1.199, 1.81, 13.487], [6.35, 1.372, 20.353], [8.182, 6.728, 24.469], [6.421, 4.244, 22.715], [2.906, 5.218, 18.489], [8.17, 0.112, 22.992], [1.171, 5.351, 22.99], [-0.263, 3.503, 20.557], [4.665, 1.474, 24.474], [8.014, 8.966, 17.264], [4.677, 6.725, 24.467], [8.172, 3.922, 24.525], [9.921, 4.238, 22.704], [8.46, 5.13, 20.953], [6.427, 8.022, 24.097], [9.918, 2.768, 24.096], [1.173, 9.165, 24.511], [7.864, 1.426, 12.99], [6.746, 6.857, 16.902], [0.912, 4.977, 16.889], [3.002, 7.862, 19.859], [2.592, 0.742, 14.464], [1.5, 0.714, 16.579], [1.127, 5.164, 12.385], [4.491, 9.908, 14.02], [0.871, 7.438, 12.545], [5.792, 5.877, 13.022], [2.012, 3.578, 13.586], [7.181, 1.549, 15.899], [4.769, 0.706, 16.054], [9.879, 4.474, 18.878], [4.69, 5.415, 20.841], [2.888, 0.358, 18.602], [2.673, 9.365, 11.939], [8.168, 2.905, 17.765], [8.795, 10.281, 14.232], [5.458, 1.842, 13.795], [-0.155, 0.042, 18.089], [5.166, 8.727, 17.508]]}, "run_times": ["melt and quench of 2 cells with the learned potential PET-MAD, 64 runs (166 atoms): 2,621 to 6,286 s each on 4 vCPUs (AMD EPYC, Intel Xeon).", "r²SCAN relaxation, 128 runs (166 atoms): 142 to 2,035 s each on 16 vCPUs (AMD EPYC, Intel Xeon).", "HSE06 single point, 4 runs (166 atoms): 445 to 639 s each on 16 vCPUs (AMD EPYC)."]}